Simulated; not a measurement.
{"formula": "KNaSnF6", "space_group": "Pna2_1", "property": "infrared spectrum", "method": {"name": "r²SCAN, from the harmonic vibrations at Γ and the Born charges", "program": "dft", "known_error": "In our tests of r²SCAN on 200 measured infrared and Raman lines of 41 crystals, half of the frequencies were within 1.6% and nine in ten within 7%, soft ones worst, but no intensity was compared with a measurement."}, "notes": ["By symmetry, the optical modes are 27A2, seen in Raman spectra alone; and 26A1 + 26B1 + 26B2, seen in both Raman and infrared spectra.", "Only a few kinds of bond are examined in naming a mode's motion, so it may also stretch others.", "The lines are at their harmonic, transverse frequencies. Stability away from Γ wasn't calculated. Intensities are areas, averaged over directions and for a mole of the formula as it's written. A relative one has the largest as 100, and is null where symmetry forbids the line. Brackets give the direction of the field that is absorbed. Only the main shares of the kinetic energy are given.", "The values leave out spin–orbit coupling.", "The remaining notes are on the crystal's structure and ground state.", "The gap of a halide in r²SCAN is typically 25 to 35% too narrow, by our tests."], "caution": "Some of these results are doubtful; see the notes after them.", "values": {"infrared_active_lines": 78, "strongest_line_cm-1": 556, "its_intensity_km_per_mol": 231, "total_intensity_km_per_mol": 1468, "highest_polar_longitudinal_frequency_cm-1": 603, "lines": [{"frequency_cm-1": 42, "symmetry": "A2", "relative_intensity": null, "raman_active": true, "kinetic_energy": "Sn 41%, F 35%, K 16%", "motion": "shifts SnF₆ groups"}, {"frequency_cm-1": 50, "symmetry": "A1 (∥ c)", "relative_intensity": 0, "raman_active": true, "kinetic_energy": "Sn 46%, F 40%", "motion": "shifts SnF₆ groups"}, {"frequency_cm-1": 51, "symmetry": "B2 (∥ b)", "relative_intensity": 0, "raman_active": true, "kinetic_energy": "F 46%, Sn 43%", "motion": "shifts SnF₆ groups"}, {"frequency_cm-1": 56, "symmetry": "B1 (∥ a)", "relative_intensity": 0, "raman_active": true, "kinetic_energy": "Sn 47%, F 39%", "motion": "shifts SnF₆ groups"}, {"frequency_cm-1": 62, "symmetry": "A2", "relative_intensity": null, "raman_active": true, "kinetic_energy": "F 41%, Sn 35%, K 19%", "motion": "shifts SnF₆ groups"}, {"frequency_cm-1": 63, "symmetry": "A1 (∥ c)", "relative_intensity": 0, "raman_active": true, "kinetic_energy": "F 53%, Sn 40%", "motion": "shifts SnF₆ groups"}, {"frequency_cm-1": 72, "symmetry": "B2 (∥ b)", "relative_intensity": 0, "raman_active": true, "kinetic_energy": "F 46%, Sn 46%", "motion": "shifts SnF₆ groups"}, {"frequency_cm-1": 74, "symmetry": "B1 (∥ a)", "relative_intensity": 2, "raman_active": true, "kinetic_energy": "Sn 52%, F 37%", "motion": "shifts SnF₆ groups"}, {"frequency_cm-1": 77, "symmetry": "A2", "relative_intensity": null, "raman_active": true, "kinetic_energy": "F 48%, K 28%, Sn 23%"}, {"frequency_cm-1": 80, "symmetry": "A1 (∥ c)", "relative_intensity": 0, "raman_active": true, "kinetic_energy": "K 48%, F 37%"}, {"frequency_cm-1": 82, "symmetry": "A2", "relative_intensity": null, "raman_active": true, "kinetic_energy": "F 59%, Sn 38%", "motion": "shifts SnF₆ groups"}, {"frequency_cm-1": 87, "symmetry": "B1 (∥ a)", "relative_intensity": 0, "raman_active": true, "kinetic_energy": "F 82%", "motion": "turns SnF₆ groups"}, {"frequency_cm-1": 91, "symmetry": "B2 (∥ b)", "relative_intensity": 0, "raman_active": true, "kinetic_energy": "K 58%, F 38%"}, {"frequency_cm-1": 91, "symmetry": "A1 (∥ c)", "relative_intensity": 1, "raman_active": true, "kinetic_energy": "F 91%", "motion": "turns SnF₆ groups"}, {"frequency_cm-1": 92, "symmetry": "B1 (∥ a)", "relative_intensity": 6, "raman_active": true, "kinetic_energy": "F 73%, K 18%", "motion": "turns SnF₆ groups"}, {"frequency_cm-1": 95, "symmetry": "B2 (∥ b)", "relative_intensity": 2, "raman_active": true, "kinetic_energy": "F 77%", "motion": "turns SnF₆ groups"}, {"frequency_cm-1": 99, "symmetry": "A2", "relative_intensity": null, "raman_active": true, "kinetic_energy": "F 89%", "motion": "turns SnF₆ groups"}, {"frequency_cm-1": 104, "symmetry": "B2 (∥ b)", "relative_intensity": 3, "raman_active": true, "kinetic_energy": "F 91%", "motion": "turns SnF₆ groups"}, {"frequency_cm-1": 107, "symmetry": "A1 (∥ c)", "relative_intensity": 0, "raman_active": true, "kinetic_energy": "F 85%", "motion": "turns SnF₆ groups"}, {"frequency_cm-1": 110, "symmetry": "B1 (∥ a)", "relative_intensity": 7, "raman_active": true, "kinetic_energy": "F 90%", "motion": "turns SnF₆ groups"}, {"frequency_cm-1": 110, "symmetry": "A2", "relative_intensity": null, "raman_active": true, "kinetic_energy": "K 55%, F 38%"}, {"frequency_cm-1": 118, "symmetry": "A1 (∥ c)", "relative_intensity": 2, "raman_active": true, "kinetic_energy": "F 51%, K 38%"}, {"frequency_cm-1": 119, "symmetry": "B1 (∥ a)", "relative_intensity": 3, "raman_active": true, "kinetic_energy": "K 63%, F 28%"}, {"frequency_cm-1": 120, "symmetry": "A2", "relative_intensity": null, "raman_active": true, "kinetic_energy": "F 47%, K 40%"}, {"frequency_cm-1": 126, "symmetry": "A1 (∥ c)", "relative_intensity": 6, "raman_active": true, "kinetic_energy": "K 74%, F 16%"}, {"frequency_cm-1": 130, "symmetry": "A2", "relative_intensity": null, "raman_active": true, "kinetic_energy": "F 67%, K 28%", "motion": "turns SnF₆ groups"}, {"frequency_cm-1": 134, "symmetry": "B2 (∥ b)", "relative_intensity": 0, "raman_active": true, "kinetic_energy": "K 55%, F 33%"}, {"frequency_cm-1": 136, "symmetry": "A2", "relative_intensity": null, "raman_active": true, "kinetic_energy": "K 75%, F 17%"}, {"frequency_cm-1": 137, "symmetry": "B1 (∥ a)", "relative_intensity": 0, "raman_active": true, "kinetic_energy": "K 68%, F 17%"}, {"frequency_cm-1": 139, "symmetry": "A1 (∥ c)", "relative_intensity": 0, "raman_active": true, "kinetic_energy": "K 74%, F 21%"}, {"frequency_cm-1": 146, "symmetry": "B2 (∥ b)", "relative_intensity": 0, "raman_active": true, "kinetic_energy": "F 59%, K 29%"}, {"frequency_cm-1": 148, "symmetry": "A2", "relative_intensity": null, "raman_active": true, "kinetic_energy": "F 77%, Na 17%", "motion": "bends SnF₆ groups"}, {"frequency_cm-1": 154, "symmetry": "B1 (∥ a)", "relative_intensity": 5, "raman_active": true, "kinetic_energy": "K 52%, F 39%"}, {"frequency_cm-1": 155, "symmetry": "B2 (∥ b)", "relative_intensity": 24, "raman_active": true, "kinetic_energy": "K 57%, F 37%"}, {"frequency_cm-1": 156, "symmetry": "B1 (∥ a)", "relative_intensity": 2, "raman_active": true, "kinetic_energy": "F 73%, K 21%", "motion": "bends SnF₆ groups"}, {"frequency_cm-1": 160, "symmetry": "A1 (∥ c)", "relative_intensity": 2, "raman_active": true, "kinetic_energy": "F 69%, K 20%", "motion": "bends SnF₆ groups"}, {"frequency_cm-1": 163, "symmetry": "B2 (∥ b)", "relative_intensity": 0, "raman_active": true, "kinetic_energy": "F 73%, Na 15%", "motion": "bends SnF₆ groups"}, {"frequency_cm-1": 164, "symmetry": "A2", "relative_intensity": null, "raman_active": true, "kinetic_energy": "F 76%, K 18%", "motion": "bends SnF₆ groups"}, {"frequency_cm-1": 164, "symmetry": "B1 (∥ a)", "relative_intensity": 1, "raman_active": true, "kinetic_energy": "F 73%", "motion": "bends SnF₆ groups"}, {"frequency_cm-1": 164, "symmetry": "A1 (∥ c)", "relative_intensity": 1, "raman_active": true, "kinetic_energy": "F 86%", "motion": "bends SnF₆ groups"}, {"frequency_cm-1": 171, "symmetry": "B2 (∥ b)", "relative_intensity": 0, "raman_active": true, "kinetic_energy": "F 78%", "motion": "bends SnF₆ groups"}, {"frequency_cm-1": 173, "symmetry": "B1 (∥ a)", "relative_intensity": 0, "raman_active": true, "kinetic_energy": "F 69%", "motion": "bends SnF₆ groups"}, {"frequency_cm-1": 175, "symmetry": "A2", "relative_intensity": null, "raman_active": true, "kinetic_energy": "F 83%", "motion": "bends SnF₆ groups"}, {"frequency_cm-1": 176, "symmetry": "A1 (∥ c)", "relative_intensity": 5, "raman_active": true, "kinetic_energy": "F 75%, Na 22%", "motion": "bends SnF₆ groups"}, {"frequency_cm-1": 181, "symmetry": "B2 (∥ b)", "relative_intensity": 0, "raman_active": true, "kinetic_energy": "F 60%, K 22%", "motion": "bends SnF₆ groups"}, {"frequency_cm-1": 196, "symmetry": "B1 (∥ a)", "relative_intensity": 8, "raman_active": true, "kinetic_energy": "Na 48%, F 39%"}, {"frequency_cm-1": 198, "symmetry": "A2", "relative_intensity": null, "raman_active": true, "kinetic_energy": "Na 61%, F 32%"}, {"frequency_cm-1": 201, "symmetry": "B2 (∥ b)", "relative_intensity": 0, "raman_active": true, "kinetic_energy": "Na 49%, F 37%"}, {"frequency_cm-1": 202, "symmetry": "A1 (∥ c)", "relative_intensity": 0, "raman_active": true, "kinetic_energy": "Na 52%, F 43%"}, {"frequency_cm-1": 206, "symmetry": "B1 (∥ a)", "relative_intensity": 0, "raman_active": true, "kinetic_energy": "F 63%, Na 31%", "motion": "bends SnF₆ groups"}, {"frequency_cm-1": 206, "symmetry": "A2", "relative_intensity": null, "raman_active": true, "kinetic_energy": "Na 50%, F 41%"}, {"frequency_cm-1": 212, "symmetry": "A1 (∥ c)", "relative_intensity": 46, "raman_active": true, "kinetic_energy": "Na 52%, F 45%"}, {"frequency_cm-1": 216, "symmetry": "B2 (∥ b)", "relative_intensity": 2, "raman_active": true, "kinetic_energy": "Na 52%, F 43%"}, {"frequency_cm-1": 219, "symmetry": "B2 (∥ b)", "relative_intensity": 1, "raman_active": true, "kinetic_energy": "F 47%, Na 44%"}, {"frequency_cm-1": 220, "symmetry": "A1 (∥ c)", "relative_intensity": 8, "raman_active": true, "kinetic_energy": "F 71%, Na 17%", "motion": "bends SnF₆ groups"}, {"frequency_cm-1": 225, "symmetry": "B1 (∥ a)", "relative_intensity": 41, "raman_active": true, "kinetic_energy": "F 63%, Na 34%"}, {"frequency_cm-1": 228, "symmetry": "A2", "relative_intensity": null, "raman_active": true, "kinetic_energy": "F 64%, Na 31%", "motion": "bends SnF₆ groups"}, {"frequency_cm-1": 231, "symmetry": "B2 (∥ b)", "relative_intensity": 7, "raman_active": true, "kinetic_energy": "F 71%", "motion": "bends SnF₆ groups"}, {"frequency_cm-1": 231, "symmetry": "A1 (∥ c)", "relative_intensity": 10, "raman_active": true, "kinetic_energy": "F 79%, Na 16%", "motion": "bends SnF₆ groups"}, {"frequency_cm-1": 232, "symmetry": "B1 (∥ a)", "relative_intensity": 0, "raman_active": true, "kinetic_energy": "F 62%, Na 28%", "motion": "bends SnF₆ groups"}, {"frequency_cm-1": 232, "symmetry": "A2", "relative_intensity": null, "raman_active": true, "kinetic_energy": "F 74%, Na 17%", "motion": "bends SnF₆ groups"}, {"frequency_cm-1": 239, "symmetry": "A1 (∥ c)", "relative_intensity": 5, "raman_active": true, "kinetic_energy": "F 70%, Na 23%", "motion": "bends SnF₆ groups"}, {"frequency_cm-1": 251, "symmetry": "B1 (∥ a)", "relative_intensity": 5, "raman_active": true, "kinetic_energy": "F 82%", "motion": "bends SnF₆ groups"}, {"frequency_cm-1": 252, "symmetry": "B2 (∥ b)", "relative_intensity": 29, "raman_active": true, "kinetic_energy": "F 78%", "motion": "bends SnF₆ groups"}, {"frequency_cm-1": 252, "symmetry": "A2", "relative_intensity": null, "raman_active": true, "kinetic_energy": "F 84%", "motion": "bends SnF₆ groups"}, {"frequency_cm-1": 253, "symmetry": "B2 (∥ b)", "relative_intensity": 3, "raman_active": true, "kinetic_energy": "F 90%", "motion": "bends SnF₆ groups"}, {"frequency_cm-1": 260, "symmetry": "B1 (∥ a)", "relative_intensity": 0, "raman_active": true, "kinetic_energy": "F 76%", "motion": "bends SnF₆ groups"}, {"frequency_cm-1": 261, "symmetry": "A1 (∥ c)", "relative_intensity": 4, "raman_active": true, "kinetic_energy": "F 87%", "motion": "bends SnF₆ groups"}, {"frequency_cm-1": 262, "symmetry": "A1 (∥ c)", "relative_intensity": 3, "raman_active": true, "kinetic_energy": "F 60%, Sn 21%, Na 19%", "motion": "bends SnF₆ groups"}, {"frequency_cm-1": 265, "symmetry": "A2", "relative_intensity": null, "raman_active": true, "kinetic_energy": "F 78%", "motion": "bends SnF₆ groups"}, {"frequency_cm-1": 266, "symmetry": "B1 (∥ a)", "relative_intensity": 15, "raman_active": true, "kinetic_energy": "F 89%", "motion": "bends SnF₆ groups"}, {"frequency_cm-1": 268, "symmetry": "B2 (∥ b)", "relative_intensity": 1, "raman_active": true, "kinetic_energy": "F 73%, Sn 16%", "motion": "bends SnF₆ groups"}, {"frequency_cm-1": 275, "symmetry": "A1 (∥ c)", "relative_intensity": 0, "raman_active": true, "kinetic_energy": "F 62%, Na 20%, Sn 18%", "motion": "bends SnF₆ groups"}, {"frequency_cm-1": 276, "symmetry": "A2", "relative_intensity": null, "raman_active": true, "kinetic_energy": "F 61%, Na 19%, Sn 18%", "motion": "bends SnF₆ groups"}, {"frequency_cm-1": 286, "symmetry": "A2", "relative_intensity": null, "raman_active": true, "kinetic_energy": "F 78%", "motion": "bends SnF₆ groups"}, {"frequency_cm-1": 288, "symmetry": "B2 (∥ b)", "relative_intensity": 23, "raman_active": true, "kinetic_energy": "F 67%, Na 19%", "motion": "bends SnF₆ groups"}, {"frequency_cm-1": 296, "symmetry": "B1 (∥ a)", "relative_intensity": 0, "raman_active": true, "kinetic_energy": "F 61%, Na 23%, Sn 15%", "motion": "bends SnF₆ groups"}, {"frequency_cm-1": 297, "symmetry": "A1 (∥ c)", "relative_intensity": 6, "raman_active": true, "kinetic_energy": "F 79%", "motion": "bends SnF₆ groups"}, {"frequency_cm-1": 301, "symmetry": "A2", "relative_intensity": null, "raman_active": true, "kinetic_energy": "F 77%, Na 17%", "motion": "bends SnF₆ groups"}, {"frequency_cm-1": 304, "symmetry": "B2 (∥ b)", "relative_intensity": 5, "raman_active": true, "kinetic_energy": "F 80%", "motion": "bends SnF₆ groups"}, {"frequency_cm-1": 312, "symmetry": "B1 (∥ a)", "relative_intensity": 0, "raman_active": true, "kinetic_energy": "F 69%, Na 20%", "motion": "bends SnF₆ groups"}, {"frequency_cm-1": 453, "symmetry": "A1 (∥ c)", "relative_intensity": 0, "raman_active": true, "kinetic_energy": "F 98%", "motion": "stretches Sn–F antisymmetrically"}, {"frequency_cm-1": 457, "symmetry": "B1 (∥ a)", "relative_intensity": 0, "raman_active": true, "kinetic_energy": "F 98%", "motion": "stretches Sn–F antisymmetrically"}, {"frequency_cm-1": 460, "symmetry": "A2", "relative_intensity": null, "raman_active": true, "kinetic_energy": "F 98%", "motion": "stretches Sn–F antisymmetrically"}, {"frequency_cm-1": 464, "symmetry": "B2 (∥ b)", "relative_intensity": 6, "raman_active": true, "kinetic_energy": "F 98%", "motion": "stretches Sn–F antisymmetrically"}, {"frequency_cm-1": 471, "symmetry": "A1 (∥ c)", "relative_intensity": 0, "raman_active": true, "kinetic_energy": "F 99%", "motion": "stretches Sn–F antisymmetrically"}, {"frequency_cm-1": 475, "symmetry": "A2", "relative_intensity": null, "raman_active": true, "kinetic_energy": "F 98%", "motion": "stretches Sn–F antisymmetrically"}, {"frequency_cm-1": 477, "symmetry": "B2 (∥ b)", "relative_intensity": 0, "raman_active": true, "kinetic_energy": "F 100%", "motion": "stretches Sn–F antisymmetrically"}, {"frequency_cm-1": 495, "symmetry": "B1 (∥ a)", "relative_intensity": 9, "raman_active": true, "kinetic_energy": "F 97%", "motion": "stretches Sn–F antisymmetrically"}, {"frequency_cm-1": 537, "symmetry": "A1 (∥ c)", "relative_intensity": 0, "raman_active": true, "kinetic_energy": "F 81%, Sn 19%", "motion": "stretches Sn–F antisymmetrically"}, {"frequency_cm-1": 537, "symmetry": "B1 (∥ a)", "relative_intensity": 87, "raman_active": true, "kinetic_energy": "F 84%, Sn 16%", "motion": "stretches Sn–F antisymmetrically"}, {"frequency_cm-1": 544, "symmetry": "B2 (∥ b)", "relative_intensity": 91, "raman_active": true, "kinetic_energy": "F 82%, Sn 17%", "motion": "stretches Sn–F antisymmetrically"}, {"frequency_cm-1": 547, "symmetry": "A2", "relative_intensity": null, "raman_active": true, "kinetic_energy": "F 83%, Sn 16%", "motion": "stretches Sn–F antisymmetrically"}, {"frequency_cm-1": 547, "symmetry": "A1 (∥ c)", "relative_intensity": 8, "raman_active": true, "kinetic_energy": "F 83%, Sn 17%", "motion": "stretches Sn–F antisymmetrically"}, {"frequency_cm-1": 554, "symmetry": "B1 (∥ a)", "relative_intensity": 3, "raman_active": true, "kinetic_energy": "F 82%, Sn 18%", "motion": "stretches Sn–F antisymmetrically"}, {"frequency_cm-1": 555, "symmetry": "B2 (∥ b)", "relative_intensity": 2, "raman_active": true, "kinetic_energy": "F 85%", "motion": "stretches Sn–F"}, {"frequency_cm-1": 556, "symmetry": "A1 (∥ c)", "relative_intensity": 100, "raman_active": true, "kinetic_energy": "F 81%, Sn 18%", "motion": "stretches Sn–F antisymmetrically"}, {"frequency_cm-1": 561, "symmetry": "A2", "relative_intensity": null, "raman_active": true, "kinetic_energy": "F 81%, Sn 18%", "motion": "stretches Sn–F antisymmetrically"}, {"frequency_cm-1": 562, "symmetry": "B2 (∥ b)", "relative_intensity": 7, "raman_active": true, "kinetic_energy": "F 80%, Sn 20%", "motion": "stretches Sn–F antisymmetrically"}, {"frequency_cm-1": 566, "symmetry": "A2", "relative_intensity": null, "raman_active": true, "kinetic_energy": "F 90%", "motion": "stretches Sn–F"}, {"frequency_cm-1": 569, "symmetry": "B1 (∥ a)", "relative_intensity": 1, "raman_active": true, "kinetic_energy": "F 78%, Sn 22%", "motion": "stretches Sn–F antisymmetrically"}, {"frequency_cm-1": 575, "symmetry": "B1 (∥ a)", "relative_intensity": 8, "raman_active": true, "kinetic_energy": "F 97%", "motion": "stretches Sn–F"}, {"frequency_cm-1": 575, "symmetry": "A1 (∥ c)", "relative_intensity": 1, "raman_active": true, "kinetic_energy": "F 97%", "motion": "stretches Sn–F"}, {"frequency_cm-1": 582, "symmetry": "B2 (∥ b)", "relative_intensity": 6, "raman_active": true, "kinetic_energy": "F 92%", "motion": "stretches Sn–F"}, {"frequency_cm-1": 588, "symmetry": "A2", "relative_intensity": null, "raman_active": true, "kinetic_energy": "F 85%", "motion": "stretches Sn–F"}]}, "structure": {"cell": {"a": 11.779, "b": 5.977, "c": 8.11}, "sites": [["K", "4a", 0.0445, 0.0386, 0], ["Na", "4a", 0.1478, 0.5563, 0.2459], ["Sn", "4a", 0.1355, 0.5512, 0.7439], ["F", "4a", 0.0105, 0.2875, 0.282], ["F", "4a", 0.0408, 0.2814, 0.7027], ["F", "4a", 0.125, 0.6497, 0.5129], ["F", "4a", 0.141, 0.4538, 0.9763], ["F", "4a", 0.2092, 0.8342, 0.8069], ["F", "4a", 0.2198, 0.8996, 0.197]], "relaxed_in": "r²SCAN", "starting_structure": "a measured one from the Crystallography Open Database"}, "ground_state": {"method": "r²SCAN", "program": "dft", "energy_above_hull_meV_per_atom": 0, "magnetic_order": "none"}, "notes_on_the_results": {"notes": ["The second strongest line, at 544 cm⁻¹, is 91% as strong as the strongest, so a small error could make them change places.", "The Born charges, as means over directions and each element's atoms, are 1.18 for K, 1.09 for Na, 3.46 for Sn and −0.95 for F. A line's dipole needn't follow from the mean Born charges, since their principal values run from −1.42 to −0.67 for F."]}, "run_times": {"this_property": ["r²SCAN DFPT Γ-point phonons, permittivity and Born charges with their ground state (36 atoms, 16 k-points, further k-points of its own for the field's response): 2.9 min on 16 vCPUs (Intel Xeon)."]}}